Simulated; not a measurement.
{"formula": "LaEuAl2O6", "space_group": "Imm2", "property": "magnetic ground state among collinear orders", "method": {"name": "r²SCAN", "program": "dft", "known_error": "On compounds whose moments are Eu's in our tests, it told rightly whether a magnet has a net moment or is an antiferromagnet in 40 of 65, gave a net moment to 25 of the 51 antiferromagnets, and gave moments to all 6 that have no magnetic order. Its competing phases and elements may have used any of our builds. Put on one zero, their energies agreed within 0.13 meV per atom in nine of ten, but about one magnetic run in fifty ended in another state."}, "notes": ["The moments are spins alone, and a site's is that within a sphere whose radius is about 0.4 of its atom's shortest bond.", "A label such as O3 counts that element's sites, in the structure's order.", "The polarisation is averaged over about 0.1 eV.", "r²SCAN can make the volume of a compound of divalent Eu 5% too small. It also binds trivalent Eu too weakly, by about 0.6 eV for each Eu atom beyond its usual error, in our test against measurement.", "r²SCAN can choose the wrong magnetic order in a metal."], "caution": "Some of these results are doubtful; see the notes after them.", "structure": {"cell": {"a": 5.32, "b": 7.488, "c": 5.354}, "sites": [["La", "2a", 0, 0, 0], ["Eu", "2b", 0, 0.5, 0.0051], ["Al", "4d", 0, 0.2499, 0.4998], ["O", "2a", 0, 0, 0.4517], ["O", "2b", 0, 0.5, 0.5597], ["O", "8e", 0.2457, 0.2783, 0.2453]], "relaxed_in": "r²SCAN", "starting_structure": "a calculated one, made by putting other elements into a structure from the Materials Project or the Crystallography Open Database and relaxing it with the learned potential PET-OMat"}, "values": {"magnetic_order": "ferromagnetic", "kind_of_order_is_decided_in_this_method": true, "net_moment_μB_per_formula_unit": 6.0, "magnetisation_T": 0.66, "site_moments_μB": {"Eu": 6.05, "O3": -0.04}, "spin_polarisation_at_fermi_level_percent": 100, "whole_band_gap_of_the_insulating_spin_eV": 4.4, "list_of_orders": [{"order": "parallel spins", "energy_meV_per_magnetic_atom": 0}, {"order": "spins opposed in 3/5 of the Eu–Eu pairs at 5.32 Å, none at 5.35 Å and all at 7.49 Å", "energy_meV_per_magnetic_atom": 7.2}, {"order": "spins opposed in 3/5 of the Eu–Eu pairs at 5.32 Å, all at 5.35 Å and all at 7.49 Å", "energy_meV_per_magnetic_atom": 7.5}, {"order": "spins opposed in 2/5 of the Eu–Eu pairs at 5.32 Å, all at 5.35 Å and all at 7.49 Å", "energy_meV_per_magnetic_atom": 7.7}]}, "ground_state": {"method": "r²SCAN", "program": "dft", "energy_above_hull_meV_per_atom": 15}, "notes_on_the_results": {"notes": ["By their coarse meshes of k-points, the list's energies can be several meV off.", "Its Eu has a moment of about 6 μB, which marks it as trivalent, or nearly so. The real trivalent ion has no moment in its ground state, since its orbital moment, which is left out here, cancels its spin. r²SCAN also puts its one empty majority-spin 4f level at or just above the Fermi level, which closes any real gap or makes it far too narrow.", "The pairs that O bridges at over 140° are Eu–O–Eu at 5.32 Å (168 to 175°) and 5.35 Å (180°).", "This is the lowest state found from seven collinear starts. The list's distances and energies, per Eu, are from rougher runs with fewer k-points, on the structure relaxed from parallel spins. With the full k-points, and relaxed only where that promised a gain, the best other state lies 7.3 meV per Eu higher. The list leaves out further states, from +8.1 up.", "It is a half-metal, with its gap in the minority spin. r²SCAN puts europium's filled 4f states too high, which often closes a gap, and then makes its magnetic order and spin polarisation unreliable. In that functional the crystal's electrons nearly fill whole bands, so the real one may well be a semiconductor."]}}